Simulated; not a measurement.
{"formula": "Tl3VSe4", "space_group": "I-43m", "property": "band gap", "method": {"name": "HSE06, without phonons or spin–orbit coupling, but for the values that name the coupling", "program": "dft", "known_error": "We have no test on such crystals, and in our tests on other compounds of early transition metals HSE06 was usually wider than the measured gap, mostly an edge of absorption, by 0.4 to 1.0 eV."}, "notes": ["The change that spin–orbit coupling makes to the gap is from HSE06 made self-consistent with it."], "values": {"band_gap_eV": 2.3, "gap_type": "direct", "valence_top_at": "N", "conduction_bottom_at": "N", "least_direct_gap_eV": 2.3, "band_gap_with_spin_orbit_eV": 2.22, "least_direct_gap_with_spin_orbit_eV": 2.22}, "structure": {"cell": {"a": 7.729}, "sites": [["Tl", "6b", 0, 0.5, 0.5], ["V", "2a", 0, 0, 0], ["Se", "8c", 0.1703, 0.1703, 0.1703]], "relaxed_in": "r²SCAN+rVV10", "starting_structure": "a calculated one from the Materials Project"}, "ground_state": {"method": "r²SCAN+rVV10", "program": "dft", "energy_above_hull_meV_per_atom": 0, "band_gap_eV": 1.76, "band_gap_with_spin_orbit_eV": 1.74, "magnetic_order": "none"}, "run_times": {"this_property": ["HSE06 single point (8 atoms, 4×4×4 k-mesh): 18 s on 16 vCPUs (Intel Xeon).", "HSE06 single point with band energies (8 atoms, 3×3×3 k-mesh, bands at 2 k-points): 17 s on 16 vCPUs (Intel Xeon).", "HSE06+SOC single point with band energies (8 atoms, 3×3×3 k-mesh, bands at 2 k-points): 3.1 min on 16 vCPUs (AMD EPYC).", "Together these used 59 vCPU-minutes."]}}